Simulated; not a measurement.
{"molecule": "SFBr", "what": "The cross section and rate for the ionisation of bromofluorosulfur by electrons, with its polarisability, in the gas", "formula": "BrFS", "about": "Each species is calculated as one molecule in vacuum, in its lowest form found. Molecules are chosen to fill series, and some have never been made.", "series": ["The ions of MFBr, in the gas", "The ions of SFX, in the gas", "The ions of SFₙBr, in the gas", "The ions of SF₂₋ₙBrₙ, in the gas"], "method": {"structure": "The lowest form found of the neutral, a singlet, from starts that the learned potential OrbMol-v2 proposed. It was relaxed in ωB97X-D3(BJ), in PySCF.", "cross_section": "The binary-encounter-Bethe (BEB) model of Kim and Rudd (Phys. Rev. A 50, 3954), a formula with no fitted constant, on the binding and kinetic energies of Hartree–Fock orbitals from PySCF 2.15.1. Those are in def2-TZVP. The level with the largest share (93%) of the orbital that ωB97X-D3(BJ)'s ion lacks is moved to ωB97M-V's vertical ionisation energy, as is any that lies above that, and the others keep Hartree–Fock's energies, which are often too deep. The rates depend strongly on those levels, so they're rougher than the peak. It's the total over all the ions that a collision gives, but leaves out excitation followed by autoionisation. Orbitals of like energies are listed together. Atoms beyond Ne have that basis uncontracted, and SBKJC core potentials, after Huo and Kim (Chem. Phys. Lett. 319, 576). Ionisation from those cores is left out.", "on_G₀W₀'s_levels": "The same sum, on ωB97X-D3(BJ)'s orbitals in that basis, with their binding energies from PySCF's G₀W₀ (density-fitted, by analytic continuation), and with no level moved. Each estimates a band of the photoelectron spectrum, without spin–orbit coupling, though beyond about 20 eV a real band often breaks up into satellites. Levels that DFT puts deeper than 40 eV only keep DFT's energies, and are marked so. A level's make-up is Löwdin's, in the free atoms' orbitals.", "dipole_and_polarisability": "ωB97M-V without its VV10 term, in PySCF, with all electrons in x2c-TZVPPall and diffuse functions. The polarisability is the electronic part alone, from the dipole in small static fields."}, "checks_against_measurements": ["On 13 measured peak cross sections of main-group molecules (etchants, CO2 and halides of Si, Ga, Ge and Sn), BEB on Hartree–Fock's levels is off by a mean of 1.54 Å² (20.6%), and it misses the limits that were set beforehand (20% in values, 50% in their differences, and 85% of those with the right sign). Its mean signed error is -9.8%, and its largest is 3.71 Å². Its differences between related molecules are 38% off, and 10 of the 11 that are clearly not zero have the right sign. On those 13, BEB on G₀W₀'s levels is off by 22.7%, and misses the limits too. On 7 more (alcohols, oxides of nitrogen and C2H2), which are too few to judge, the two are off by 12.5% and 20.6%, or 16.1% and 19.5% with a rough value for SiMe4.", "The rates, and the cross sections away from the peak, aren't checked.", "On 240 measured photoelectron bands up to 20 eV, of 50 small closed-shell molecules with no metal (matched in order), G₀W₀ is off by a mean of 0.24 eV (1.6%) and at most 1.0 eV, which passes the limit of 3% that was set beforehand. On 58 measured first bands of closed shells, many with heavy atoms, G₀W₀ is off by a mean of 0.15 eV (1.3%) and at most 0.5 eV, which passes the limit of 3% that was set beforehand. Radicals' aren't checked.", "On 16 measured polarisabilities (of hydrides, halides, three metallocenes and OsO4), ωB97M-V is off by a mean of 0.31 Å³ (3.6%), which passes the limit of 6% that was set beforehand, as do its trends. It had no case like this one, so this counts as unchecked."], "vertical_ionisation_energy_eV": {"ωB97M-V": 9.64, "PBE0-D3(BJ)": 9.51, "r²SCAN-D4": 9.34, "B2GP-PLYP-D3(BJ)": 9.56, "CCSD(T)": 9.65}, "Hartree–Fock_orbitals_[binding_eV,kinetic_eV,electrons]": [[10.1, 26.1, 2, "moved to the ionisation energy"], [12.4, 20.5, 2], [13.4, 22.1, 2], [13.8, 29.0, 2], [18.7, 54.5, 2], [19.4, 76.1, 4], [25.3, 33.4, 2], [30.2, 15.4, 2], [44.5, 99.1, 2], [716.6, 1013.4, 2]], "BEB_cross_section_Å²": {"10 eV": 0.0564, "12 eV": 0.39, "15 eV": 1.3, "20 eV": 2.96, "30 eV": 5.36, "50 eV": 7.35, "70 eV": 7.77, "100 eV": 7.56, "200 eV": 6.01, "500 eV": 3.54, "1000 eV": 2.15}, "its_peak": {"eV": 74, "Å²": 7.78}, "BEB_rate_coefficient_for_Maxwellian_electrons_m³_per_s": {"kT = 2 eV": {"value": 2.2e-16, "with_the_methods'_highest_and_lowest_ionisation_energies": [2.2e-16, 2.6e-16]}, "kT = 3 eV": {"value": 1.7e-15, "with_the_methods'_highest_and_lowest_ionisation_energies": [1.7e-15, 1.9e-15]}, "kT = 5 eV": {"value": 1.1e-14, "with_the_methods'_highest_and_lowest_ionisation_energies": [1.1e-14, 1.2e-14]}, "kT = 10 eV": {"value": 5.5e-14, "with_the_methods'_highest_and_lowest_ionisation_energies": [5.5e-14, 5.7e-14]}}, "on_G₀W₀'s_levels": {"G₀W₀_levels_[binding_eV,kinetic_eV,electrons,make-up]": [[9.7, 29.3, 2, "62% S 3p, 30% Br 4p"], [11.9, 22.0, 2, "92% Br 4p"], [12.6, 25.1, 2, "69% Br 4p, 21% S 3p"], [13.3, 38.7, 2, "35% Br 4p, 30% S 3p"], [16.9, 69.4, 4, "78% F 2p"], [17.4, 55.9, 2, "51% F 2p"], [22.5, 33.3, 2, "44% S 3s, 23% Br 4s"], [26.3, 15.9, 2, "67% Br 4s"], [38.1, 97.5, 2, "83% F 2s"], [674.8, 1012.9, 2, "100% F 1s", "DFT's"]], "BEB_cross_section_Å²": {"10 eV": 0.051, "12 eV": 0.375, "15 eV": 1.43, "20 eV": 3.26, "30 eV": 5.89, "50 eV": 8.03, "70 eV": 8.48, "100 eV": 8.24, "200 eV": 6.55, "500 eV": 3.86, "1000 eV": 2.34}, "its_peak": {"eV": 74, "Å²": 8.48}, "BEB_rate_coefficient_for_Maxwellian_electrons_m³_per_s": {"kT = 2 eV": 2.3e-16, "kT = 3 eV": 1.9e-15, "kT = 5 eV": 1.2e-14, "kT = 10 eV": 6e-14}, "agreement": "Its first level, at 9.65 eV, is within 1% of ωB97M-V's vertical ionisation energy without its spin–orbit shift. Its peak is 9% above that on Hartree–Fock's levels, and its rate at kT = 3 eV is 8% above theirs."}, "in_ωB97M-V": {"dipole_moment_D": 0.86, "mean_polarisability_Å³": 6.68}, "atoms_in_ωB97X-D3(BJ)_Å": "S 0.000 0.000 0.000; F 0.828 -1.269 0.543; Br -1.975 -0.460 0.716", "run_times": ["ωB97X-D3(BJ) relaxations of a neutral species, with its vibrations, and its single points in four functionals and with spin–orbit coupling, and its ions at that structure, its Hartree–Fock orbitals and its dipole in small fields, in PySCF (3 atoms): 147 s on 4 vCPUs (AMD EPYC).", "ωB97X-D3(BJ) single points of a neutral and its cation, with the neutral's Hartree–Fock orbitals and G0W0 levels, in PySCF (3 atoms): 20 s on 4 vCPUs (AMD EPYC)."]}